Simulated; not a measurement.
{"formula": "Mg5Ir2Cu", "space_group": "Pbam", "property": "Mössbauer parameters", "of": {"nucleus": "193Ir"}, "method": {"name": "r²SCAN", "program": "dft", "known_error": "These runs use's own PAW data, which differ from the ground state's."}, "notes": ["Spin–orbit coupling is left out, which can move the gradients at and beside Ir. In our tests it moved some heavy elements' by next to nothing, and Bi's in Bi₂Se₃ by over half.", "The line was fitted to shifts from −2.26 to +0.26 mm/s, so one outside that range may be further off."], "values": {"sites": {"Ir": {"isomer_shift_mm_per_s": 0.27, "quadrupole_splitting_mm_per_s": -0.23, "Vzz_1e21_V_per_m2": -1.35, "asymmetry": 0.8, "Vzz_axis": "at 53° to its shortest bond (to Mg)"}}}, "structure": {"cell": {"a": 5.528, "b": 10.801, "c": 4.281}, "sites": [["Mg", "2a", 0, 0, 0], ["Mg", "4g", 0.0973, 0.2637, 0], ["Mg", "4h", 0.1778, 0.6095, 0.5], ["Ir", "4h", 0.1742, 0.867, 0.5], ["Cu", "2c", 0, 0.5, 0]], "relaxed_in": "r²SCAN", "starting_structure": "a calculated one from the Alexandria database"}, "ground_state": {"method": "r²SCAN", "program": "dft", "energy_above_hull_meV_per_atom": 100, "magnetic_order": "none"}, "notes_on_the_results": {"notes": ["The parameters are for atoms at rest. Velocities are for the γ ray of 73 keV. The splitting has the sign of eQVzz, for the ground level's tabulated quadrupole moment Q of +751 mb (Stone, IAEA, INDC(NDS)-0833, 2021).", "At Ir, a coarser mesh of k-points changes the quadrupole splitting by 0.03 mm/s.", "By Löwdin's projections in the DFT code, Ir's d orbitals hold 8.76 electrons, and dxy + dx²−y² − (dxz + dyz)/2 − dz² is +0.01, with z along the axis of Vzz. These counts move charge from anions to cations, so they compare only between sites with like neighbours, and to about 0.03 electron. A positive imbalance makes Vzz more positive, but uneven p orbitals, which aren't counted, often outweigh it.", "The isomer shift is against Ir metal, from the density at the nucleus by a straight line that is fitted to the measured shifts of 7 sites. So few sites make the known error itself unsure, and five of them are complex ions, which we calculated in salts of our own choice."]}, "run_times": {"this_property": ["r²SCAN single point with electric field gradients (16 atoms, 780 k-points): 1.8 min on 4 vCPUs (Intel Xeon).", "r²SCAN single point with electric field gradients on a coarser k-mesh as a check (16 atoms, 378 k-points): 78 s on 4 vCPUs (Intel Xeon).", "r²SCAN single point (16 atoms, 378 k-points): 9 s on 16 vCPUs (AMD EPYC).", "Together these used 15 vCPU-minutes."]}}